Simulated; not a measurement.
{"formula": "Rb4U3O8(AsO4)2", "space_group": "P2_1/m", "property": "refractive index and optical absorption", "method": {"name": "r²SCAN by independent particles, moved to HSE06's gap, without excitons, local fields, phonons or spin–orbit coupling", "program": "dft", "known_error": "In our tests on 54 crystals with direct gaps over 1.2 eV, it missed the refractive index measured below the gap by 3% on average, while Abbe numbers were about a quarter too high, and absorption near the edge was often only half the measured."}, "notes": ["The onsets share the error of HSE06's gap.", "The remaining notes are on the crystal's structure and ground state.", "Where empty 5f levels set the gap, that in r²SCAN can be far narrower than a hybrid functional's, and we haven't tested it against measurement.", "With spin–orbit coupling a gap in r²SCAN is usually too narrow, so it needn't be nearer the real one than the gap without."], "caution": "Some of these results are doubtful; see the notes after them.", "structure": {"cell": {"a": 7.009, "b": 17.482, "c": 7.098, "beta": 90.86}, "sites": [["Rb", "2a", 0, 0, 0], ["Rb", "2e", 0.0524, 0.25, 0.9593], ["Rb", "4f", 0.1037, 0.1174, 0.4628], ["U", "2e", 0.579, 0.25, 0.284], ["U", "4f", 0.4232, 0.6433, 0.2173], ["As", "4f", 0.4003, 0.5541, 0.7134], ["O", "2e", 0.3196, 0.25, 0.2619], ["O", "2e", 0.5706, 0.25, 0.5994], ["O", "2e", 0.5997, 0.25, 0.9649], ["O", "2e", 0.8384, 0.25, 0.3083], ["O", "4f", 0.1635, 0.637, 0.2392], ["O", "4f", 0.1913, 0.516, 0.6591], ["O", "4f", 0.3185, 0.1438, 0.81], ["O", "4f", 0.3742, 0.6182, 0.8932], ["O", "4f", 0.4216, 0.5081, 0.2359], ["O", "4f", 0.477, 0.6196, 0.5515]], "relaxed_in": "r²SCAN", "starting_structure": "a measured one from the Crystallography Open Database"}, "values": {"refractive_index_at_long_wavelengths": 1.8, "electronic_permittivity": 3.22, "refractive_index_at_589_nm": 1.83, "refractive_index_at_589_nm_by_polarisation": {"along b": 1.81, "along c": 1.84, "along a": 1.85}, "birefringence_at_long_wavelengths": 0.057, "birefringence_at_589_nm": 0.039, "abbe_number": 27, "onset_of_direct_absorption_at_1_per_μm_eV": 4.04, "onset_above_band_gap_eV": 0.04, "onset_of_direct_absorption_at_10_per_μm_eV": 4.39, "direct_absorption_at_589_nm_per_μm": 0, "efficiency_of_an_ideal_solar_cell_0.5_μm_thick_by_direct_absorption_percent": 0.0}, "ground_state": {"method": "r²SCAN", "program": "dft", "energy_above_hull_meV_per_atom": 0, "magnetic_order": "none"}, "notes_on_the_results": {"notes": ["Every transition is moved up by 1.74 eV, which makes the least direct gap 4.01 eV, as in HSE06. That is also its band gap, to within 0.02 eV.", "The transition across r²SCAN's least direct gap, at Γ, is forbidden or nearly so: its Kane energy 2|p|²/m is under 0.01 eV. The first transition at that point whose mean Kane energy is 1 eV or more lies 0.70 eV higher.", "Some polarisation reaches 1 per μm at 4.03 eV, and at 4.70 eV all of them do, a spread of 0.68 eV. The first polarisation lies along c and the last along a, 89° apart. In between, the strongest absorption falls back to 1.6 per μm, at 4.24 eV.", "Up to 11 eV, the mean ε₂, smoothed by 0.1 eV, has peaks of 2.8 at 4.8 eV, 1.4 at 7.9 eV and 3.1 at 8.9 eV.", "With an empty 5f shell, the real absorption can begin far under HSE06's gap. UO₃'s begins about 1 eV under it (Wei et al., Chem. Sci. 16, 6744, 2025), and uranyl salts absorb from 2.5 eV (Skrodzki et al., Sci. Rep. 8, 11629, 2018), though our HSE06 gives UO₂F₂ a gap of 5.0 eV. If p, d or f levels of uranium form a band edge, spin–orbit coupling mixes them, which can brighten a weak or forbidden transition, though not one that parity forbids, and can shrink the spread between polarisations. r²SCAN misplaces the f levels of uranium, so the transitions from or to them are unreliable.", "Spin–orbit coupling, which is left out, narrows the least direct gap by 0.40 eV, and may move the onsets by as much.", "A uranyl group also absorbs light from about 2.5 eV (Skrodzki et al., 2018, Sci. Rep. 8, 11629), by an excitation within the group, which a band gap leaves out.", "The remaining notes are on the crystal's structure and ground state.", "The ground state's band edges weren't searched for again with spin–orbit coupling, so its gap with that may be too wide."]}, "run_times": {"this_property": ["HSE06 single point with band energies (50 atoms, 10 k-points, bands at 7 k-points): 9.2 min on 32 vCPUs (Intel Xeon).", "r²SCAN single point with independent-particle optics (50 atoms, 18 k-points, 449 bands, k·p interpolation between the k-points): 2.1 min on 16 vCPUs (Intel Xeon).", "r²SCAN single point with independent-particle optics (50 atoms, 18 k-points, 1 k-point for the optics, 147 empty bands): 36 s on 16 vCPUs (AMD EPYC).", "Together these used 5.6 vCPU-hours."]}}